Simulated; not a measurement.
{"formula": "Ga3AlN4", "space_group": "P-43m", "property": "spin–orbit splittings at the band edges", "method": {"name": "r²SCAN with spin–orbit coupling", "program": "dft", "known_error": "In our tests on 11 semiconductors with no atom heavier than tellurium, r²SCAN's split-off energies were typically 5% under the measured ones (in Carrier and Wei, arXiv:cond-mat/0403409), while its gaps are usually too narrow, and its spin splittings have had only one test against measurement (Sakano et al., arXiv:1205.3005)."}, "notes": ["The bands, and so the gap, were made self-consistent with spin–orbit coupling, with no atom moved.", "The remaining notes are on the crystal's structure and ground state.", "The gap in r²SCAN is typically 20 to 30% too narrow, by our tests."], "values": {"r²SCAN_gap_without_the_coupling_eV": 2.82, "r²SCAN_gap_with_the_coupling_eV": 2.81, "valence_top_at": "Γ", "conduction_bottom_at": "Γ", "valence_split_off_energy_eV": 0.016, "valence_spin_splitting_meV": 0, "conduction_spin_splitting_meV": 0, "conduction_spin_splitting_coefficient_α_eV_Å": "under 0.05"}, "measured": ["Measured on Al0.25Ga0.75N (alloy, amorphous): optical gap 4.1 eV (film, from transmission cutoff near 300 nm, UV-visible transmission).", "Measured on Al0.25Ga0.75N (alloy): optical gap 4.2 eV (film, nanostructure, 10 K, approximate absorption edge, waveguide layer in GaN quantum dot heterostructure, photoluminescence excitation)."], "structure": {"cell": {"a": 4.466}, "sites": [["Ga", "3c", 0, 0.5, 0.5], ["Al", "1a", 0, 0, 0], ["N", "4e", 0.2447, 0.2447, 0.2447]], "relaxed_in": "r²SCAN", "starting_structure": "a calculated one from the Open Quantum Materials Database"}, "ground_state": {"method": "r²SCAN", "program": "dft", "energy_above_hull_meV_per_atom": 12, "magnetic_order": "none"}, "notes_on_the_results": {"notes": ["Without the coupling, the valence edge at Γ is a threefold level. With it, the edge there is fourfold, counting spins, and a twofold level lies 16 meV lower, which is the split-off energy.", "Without the coupling, the conduction edge isn't a threefold level that lies clear of the other bands, so it gets no split-off energy.", "Spins at the valence edge: the band's two branches lie within 1 meV of each other. At Γ the level is fourfold, or nearly, so no one linear coefficient describes it.", "Spins at the conduction edge: the band's two branches lie within 1 meV of each other. Near Γ they have no splitting that is linear in k, or one with a coefficient under 0.05 eV Å.", "The remaining notes are on the crystal's structure and ground state.", "Another structure of this formula, one from the Materials Project in space group Pm, lies 8 meV per atom below the crystal."]}, "run_times": {"this_property": ["r²SCAN+SOC single point with band energies (8 atoms, 5×5×5 k-mesh, with a search for the band edges over many further k-points): 9 s on 16 vCPUs (AMD EPYC)."]}}